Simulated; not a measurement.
{"formula": "NaUCl5", "space_group": "C2/c", "property": "effective masses", "method": {"name": "r²SCAN+U without spin–orbit coupling or phonons, as the bare bands' conductivity masses, averaged over each edge's carriers at 300 K", "program": "The DFT code and BoltzTraP2 26.3.1"}, "notes": ["A carrier's mass is the harmonic mean over directions.", "The distance to the next band is the least at one k-point, among the states within 0.1 eV of the edge.", "The moments are held in their order, which a real crystal may have lost at 300 K. Another order, even of nearly the same energy, can halve or double a heavy mass.", "Values are capped at 50 mₑ. A heavier mass is only rough, and the interpolation's noise can make it far too light.", "These masses can depend strongly on the U, and with the same U two codes differed by a quarter in one of our tests. Real carriers in such a crystal may hop as small polarons, which are left out.", "In reality an actinide's 5f bands are much changed by spin–orbit coupling and by correlation, which are left out, so the figures for any edge that is made of them are only a rough guide.", "Coordinates of k are in the reciprocal axes of the conventional cell.", "The remaining notes are on the crystal's structure and ground state.", "The ground state's moments on uranium are the spins alone, without the orbital moments that spin–orbit coupling brings. The real moments on uranium, and their order, may be quite different, or they may vanish.", "In our tests on UO₂, CeO₂ and CeF₃, the gap in r²SCAN+U was about 1 to 3 eV too narrow (against the measured gaps in Chen and Kaltsoyannis, J. Phys. Chem. C 126, 11426, 2022; Lukens et al., Chemical Science, 2023; and Itoh et al., Journal of Luminescence, 2009).", "With spin–orbit coupling a gap in r²SCAN+U is usually too narrow, so it needn't be nearer the real one than the gap without.", "r²SCAN+U can choose the wrong magnetic order, or give one to a crystal that really has none."], "caution": "Some of these results are doubtful; see the notes after them.", "values": {"electron_mass_mₑ": "over 50", "electron_masses_by_direction_mₑ": {"at 7° from a": "over 50", "along b": "over 50", "at 7° from the normal to the ab plane": "over 50"}, "electron_density_of_states_mass_mₑ": 29, "effective_density_of_conduction_states_at_300_K_per_cm3": 3.8e+21, "conduction_bottom_at": "zone-boundary point k = (0.5, 0.5, −0.5)", "distance_to_the_next_conduction_band_of_its_spin_eV": 0.34, "hole_mass_mₑ": 43, "hole_masses_by_direction_mₑ": {"at 12° from a": 31, "along b": 38, "at 12° from the normal to the ab plane": "over 50"}, "hole_density_of_states_mass_mₑ": 16, "effective_density_of_valence_states_at_300_K_per_cm3": 1.7e+21, "valence_top_at": "zone-boundary point k = (0, 0, 0.5)", "distance_to_the_next_valence_band_of_its_spin_eV": 0.0}, "structure": {"cell": {"a": 11.656, "b": 8.191, "c": 10.392, "beta": 116.49}, "sites": [["Na", "4e", 0, 0.475, 0.25], ["U", "4a", 0, 0, 0], ["Cl", "4e", 0, 0.115, 0.25], ["Cl", "8f", 0.0624, 0.296, 0.9681], ["Cl", "8f", 0.2377, 0.0793, 0.643]], "relaxed_in": "r²SCAN+U (U = 1 eV on uranium)", "starting_structure": "a calculated one from the Alexandria database"}, "ground_state": {"method": "r²SCAN+U", "program": "dft", "energy_above_hull_meV_per_atom": 38, "magnetic_order": "antiferromagnetic", "kind_of_order_is_decided_in_this_method": false}, "notes_on_the_results": {"notes": ["The conduction band comes within 0.02 eV of its bottom at the zone-boundary point k = (0, 0, 0.5) too.", "Electrons, whose edge lies at the zone-boundary point k = (0.5, 0.5, −0.5): 1400 mₑ at 7° from a, 2600 along b and 4900 at 7° from the normal to the ab plane, with a harmonic mean of 2300. Their band comes within 0.02 eV of that edge at the zone-boundary point k = (0, 0, 0.5), where the gap counts as direct. Their density-of-states mass, with all bands and valleys, is 28.6 mₑ. At the edge's own wavevector, the next band of its spin lies 0.34 eV higher. Among the states within 0.1 eV of the edge, that vertical distance is no smaller.", "Holes, whose edge lies at the zone-boundary point k = (0, 0, 0.5): 31.2 mₑ at 12° from a, 38.1 along b and 83 at 12° from the normal to the ab plane, with a harmonic mean of 42.6. Their density-of-states mass, with all bands and valleys, is 16.3 mₑ. At the edge's own wavevector, the next band of its spin lies 0.08 eV lower. Among the states within 0.1 eV of the edge, that vertical distance falls to zero.", "HSE06 puts the conduction bottom at zone-boundary point k = (1, 0, 0), so the electrons' masses may differ from these.", "HSE06 puts the valence top at zone-boundary point k = (1, 0, 0), so the holes' masses may differ from these.", "The gap of these bands, 1.95 eV, is well under HSE06's, 3.35, so their edges may be other states than the real ones, or have other shapes.", "The interpolation failed our checks on a uniform k-mesh of 128 points, so these masses are from one of 320, with any finer points near the band edges.", "The remaining notes are on the crystal's structure and ground state.", "The magnetic order is undecided, since the lowest states are too close to rank with confidence.", "The gap depends on the order: in r²SCAN+U and on the same k-points, another state, with a net moment of 2.0 μB per formula unit, has a gap that is 0.14 eV narrower."], "on_the_method": {"known_error": "We have no test on magnets or on bands as narrow as its electrons' and holes', whose masses depend strongly on the functional and the U, and whose real carriers often hop as small polarons."}}, "run_times": {"this_property": ["r²SCAN+U single point with band energies, 9 runs (14 atoms, 96 k-points, spin-polarised): from 65 s (bands at 1 k-point) to 3.9 min (bands at 514 k-points) on 16 vCPUs (Intel Xeon), summing to 25 min.", "BoltzTraP2, band interpolation and Boltzmann transport, 2 runs (14 atoms, 10 bands): 4 s (68 irreducible k-points) and 7 s (636 irreducible k-points) on 4 vCPUs.", "Together these used 6.8 vCPU-hours."]}}